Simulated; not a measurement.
{"formula": "LaNi2In2", "space_group": "C2/m", "property": "phonon-limited electrical resistivity", "method": {"name": "Harmonic phonons and their coupling to the electrons by linear response in r²SCAN, without spin–orbit coupling, and then the Boltzmann equation, whose result our own script scales to the converged plasma energy", "program": "dft", "known_error": "In our tests it gave 0.35 to 1.6 times the measured resistivities of 37 compounds, and typically 0.85 times."}, "notes": ["The mesh of phonons stands for a supercell 12 Å wide. The electrons' smearing of 0.4 eV, with which the phonons were calculated, can hide a weak charge-density wave. For the sums over the Fermi surface, the phonons and their coupling were interpolated onto a much denser mesh.", "The resistivity that is given without an axis is the inverse of the conductivity's mean over directions, the mean free path is a mean too, and the plasma energy a root mean square.", "The wire is a square one along the best of three directions at right angles, whose walls scatter every electron diffusely. Wires in other directions may differ: in our two tests on cubic metals, they gave up to 7% more in NiAl, and about twice as much in ReO₃.", "In our tests on 20 superconductors, λ in r²SCAN was typically 1.5 times the value inferred from experiment."], "caution": "Some of these results are doubtful; see the notes after them.", "values": {"resistivity_300K_microohm_cm": 25, "principal_resistivity_300K_microohm_cm": [20, 29, 29], "directions_of_principal_resistivity": ["at 7° to c", "at 20° to a", "along b"], "resistivity_rise_300K_percent_per_K": 0.35, "resistivity_77K_microohm_cm": 4.9, "resistivity_of_8nm_wire_along_best_of_three_axes_300K_microohm_cm": 34, "current_weighted_mean_free_path_300K_nm": 6.4, "drude_lifetime_300K_fs": 12, "electronic_thermal_conductivity_by_wiedemann_franz_300K_W_per_m_K": 29, "plasma_energy_eV": 4.0, "principal_plasma_energy_eV": [3.7, 3.8, 4.5], "directions_of_principal_plasma_energy": ["along b", "at 22° to a", "at 9° to c"], "root_mean_square_fermi_speed_1e6_m_per_s": 0.48, "states_of_both_spins_at_fermi_level_per_eV_per_atom": 0.55, "electron_phonon_coupling_lambda": 0.35, "transport_electron_phonon_coupling": 0.36, "phonon_energy_below_which_half_of_the_transport_coupling_lies_meV": 12, "phonon_energy_below_which_half_of_the_resistivity_at_77K_lies_meV": 10}, "structure": {"cell": {"a": 9.748, "b": 4.313, "c": 5.02, "beta": 103.21}, "sites": [["La", "2a", 0, 0, 0], ["Ni", "4i", 0.2585, 0, 0.8759], ["In", "4i", 0.3436, 0, 0.4134]], "relaxed_in": "r²SCAN", "starting_structure": "a calculated one from the Alexandria database"}, "ground_state": {"method": "r²SCAN", "program": "dft", "energy_above_hull_meV_per_atom": 0, "magnetic_order": "none"}, "notes_on_the_results": {"notes": ["In μΩ cm, the resistivity is 1207 times the transport coupling, λ_tr, over the square of the plasma energy in eV, times 0.98 for how fully 300 K excites the phonons, and times 0.97 for the rest: the current favours the states that scatter least, and the bands change within kT of the Fermi level. The rise with temperature and the value at 77 K are by Ziman's formula, which at 77 K lay 10 to 80% above the full Boltzmann equation in our tests.", "The mean free path isn't scaled to the converged plasma energy, and its convergence with the mesh for the Fermi surface wasn't checked. With an eighth of the points on the mesh for the Fermi surface, the resistivity comes out within 1%, and the wire's differs by under 1%. The full mesh's density of states is within 3% of the converged one. The phonons' own mesh wasn't refined. The phonons were calculated directly at none of the wavevectors that would double the primitive cell, so an instability there could be missed."]}, "run_times": {"this_property": ["r²SCAN single point, 2 runs (5 atoms): 4 s (96 k-points) and 26 s (960 k-points) on 4 vCPUs.", "r²SCAN relaxation (5 atoms, 360 k-points, 2 steps): 17 s on 4 vCPUs (Intel Xeon Platinum 8488C).", "r²SCAN DFPT electron–phonon coupling with its ground state, Boltzmann resistivity and Eliashberg equations (5 atoms, 405 k-points, 15-point q-mesh, 7,680-point fine k- and q-mesh): 2.2 h on 60 vCPUs (Intel Xeon).", "Together these used 131 vCPU-hours."]}}